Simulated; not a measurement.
{"formula": "Ti3Ni2IrGa3", "space_group": "P-62m", "property": "electric field gradients and quadrupole couplings", "method": {"name": "r²SCAN", "program": "our DFT code", "known_error": "These runs use our DFT code's usual PAW data, as the ground state did."}, "notes": ["The gradients are for atoms at rest. Vzz is the tensor's principal value of largest size. A coupling is the size of eQVzz/h, for the isotope's tabulated quadrupole moment Q (Stone, IAEA, INDC(NDS)-0833, 2021).", "Spin–orbit coupling is left out, which can move the gradients at and beside Ir. In our tests it moved some heavy elements' by next to nothing, and Bi's in Bi₂Se₃ by over half.", "The gradients are those of the magnetic state, whose order, uneven filling of the orbitals or slight distortion can give a site a gradient or an asymmetry that the structure's symmetry forbids. Where it makes a site's atoms differ, the largest is given. An NQR line leaves out the hyperfine field of that order, which would split it."], "caution": "Some of these results are doubtful; see the notes after them.", "structure": {"cell": {"a": 7.049, "c": 2.955}, "sites": [["Ti", "3f", 0.3778, 0, 0], ["Ni", "2d", "1/3", "2/3", 0.5], ["Ir", "1a", 0, 0, 0], ["Ga", "3g", 0.7003, 0, 0.5]], "relaxed_in": "r²SCAN", "starting_structure": "a calculated one from the Open Quantum Materials Database"}, "values": {"sites": {"Ti": {"Vzz_1e21_V_per_m2": 0.99, "asymmetry": 0.51, "isotope": "49Ti", "quadrupole_coupling_size_MHz": 5.93, "highest_NQR_line_MHz": 1.24}, "Ni": {"Vzz_1e21_V_per_m2": 3.72, "asymmetry": 0.0, "isotope": "61Ni", "quadrupole_coupling_size_MHz": 14.6, "highest_NQR_line_MHz": 7.29}, "Ir": {"Vzz_1e21_V_per_m2": 29.8, "asymmetry": 0.0, "Vzz_axis": "along c", "isotope": "191Ir", "quadrupole_coupling_size_MHz": 587, "highest_NQR_line_MHz": 294}, "Ga": {"Vzz_1e21_V_per_m2": 7.17, "asymmetry": 0.27, "isotope": "69Ga", "quadrupole_coupling_size_MHz": 29.6, "highest_NQR_line_MHz": 15.0}}}, "ground_state": {"method": "r²SCAN", "program": "our DFT code", "energy_above_hull_meV_per_atom": 72, "magnetic_order": "ferromagnetic"}, "notes_on_the_results": {"notes": ["By Löwdin's projections in our DFT code, Ir's d orbitals hold 8.01 electrons, and dxy + dx²−y² − (dxz + dyz)/2 − dz² is +0.11, with z along the axis of Vzz. These counts move charge from anions to cations, so they compare only between sites with like neighbours, and to about 0.03 electron. A positive imbalance makes Vzz more positive, but uneven p orbitals, which aren't counted, often outweigh it.", "The gradient at Ir is less sure than the known error says.", "The gradient at Ni is less sure than the known error says. In our repeats of gradients over 0.3 × 10²¹ V/m² that passed our other checks, our DFT code's and VASP's sizes differed by over a quarter at 17 of 48 sites of Ni, against 4% of the sites of most other elements.", "At Ti, Ni and Ga, a coarser mesh of k-points may change the gradient by up to a quarter, or by 0.04 × 10²¹ V/m² where it is small.", "The remaining notes are on the crystal's structure and ground state.", "DFT often gives a metal weak moments that the real one lacks, so this one's may not be real."]}, "run_times": {"this_property": ["Our DFT code, r²SCAN single point with electric field gradients (9 atoms, 4,032 k-points, spin-polarised): 62 s on 16 vCPUs (Intel Xeon).", "Our DFT code, r²SCAN single point with electric field gradients on a coarser k-mesh as a check (9 atoms, 1,701 k-points, spin-polarised): 4.2 min on 4 vCPUs (Intel Xeon).", "Our DFT code, r²SCAN single point (9 atoms, 833 k-points, spin-polarised): 3.4 min on 4 vCPUs (Intel Xeon).", "Together these used 47 vCPU-minutes."]}}